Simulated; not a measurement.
{"formula": "Sr4Al5Si6", "space_group": "Cmc2_1", "property": "orbital make-up of the electronic states", "method": {"name": "r²SCAN, with Löwdin's projections of the states", "program": "our DFT code", "known_error": "In our tests on 61 crystals, our DFT code and VASP agreed within 0.05 eV on a centre and 1 point on a share nine times in ten, but another choice of orbitals often changes a share by 10 to 60% of itself, and typically moves a centre by 0.1 eV, or by 0.3 for an early metal's d and 0.7 for a metal's p."}, "notes": ["Our DFT code projects the states on free atoms' orbitals, made orthogonal by Löwdin's method, and our own script averages over energy, so counts and shares are approximate.", "A shell's centre is the mean energy of the middle 80% of its filled states, over all its element's atoms, and its marks are the means around their 10% and 90% points. Its count includes its share of the bonds, so a formally empty shell has one too.", "Energies are from the Fermi level, and states are counted down to −17 eV. A shell may have gaps between its marks, so its centre is a mean and needn't be a level. Weight in a distant band can pull a mark far out, and the centre too.", "Densities of states are of both spins, and are converged to about 5%, except beside narrow peaks and in dips. Those at the Fermi level are averaged over about 0.1 eV, so beside a steep edge they take in its tail.", "The rest of the states lies in shells that aren't named, such as most elements' outer s, or in no orbital, as between the atoms. Most metals' empty p shells aren't projected on, so their neighbours' counts and shares take in part of that weight.", "The empty d shell of Sr is projected on for the shares, and not for the counts.", "The d shell of Sr is wide enough to take in part of the neighbours' states, so its weight at the Fermi level can be too high."], "structure": {"cell": {"a": 4.401, "b": 19.433, "c": 16.178}, "sites": [["Sr", "4a", 0, 0.007, 0], ["Sr", "4a", 0, 0.0232, 0.2597], ["Sr", "4a", 0, 0.1741, 0.8107], ["Sr", "4a", 0, 0.1772, 0.4443], ["Al", "4a", 0, 0.1424, 0.1272], ["Al", "4a", 0, 0.2908, 0.1276], ["Al", "4a", 0, 0.3528, 0.7609], ["Al", "4a", 0, 0.3578, 0.4891], ["Al", "4a", 0, 0.4269, 0.1802], ["Si", "4a", 0, 0.1245, 0.6252], ["Si", "4a", 0, 0.2116, 0.9996], ["Si", "4a", 0, 0.2146, 0.2545], ["Si", "4a", 0, 0.4292, 0.6275], ["Si", "4a", 0, 0.4349, 0.8867], ["Si", "4a", 0, 0.4429, 0.3574]], "relaxed_in": "r²SCAN", "starting_structure": "a calculated one from the Alexandria database"}, "values": {"filled_shells": {"Al 3p": {"electrons_per_atom": 2.0, "centre_eV": -4.42, "lower_mark_eV": -9.1, "upper_mark_eV": -1.5}, "Si 3p": {"electrons_per_atom": 3.4, "centre_eV": -2.78, "lower_mark_eV": -5.8, "upper_mark_eV": -1.0}}, "states_at_the_fermi_level_per_eV_per_atom": 0.28, "mean_states_per_eV_per_atom_in_ranges_from_the_fermi_level": {"−1.5 to 0 eV": 0.3, "−0.3 to 0 eV": 0.24, "0 to 0.3 eV": 0.29, "0 to 1.5 eV": 0.41}, "shares_at_the_fermi_level_percent": {"Si 3p": 26, "Sr 4d": 24, "Al 3p": 20, "the rest": 30}, "states_at_the_fermi_level_per_eV_per_atom_of_its_element": {"Sr 4d": 0.25, "Al 3p": 0.17, "Si 3p": 0.19}}, "ground_state": {"method": "r²SCAN", "program": "our DFT code", "energy_above_hull_meV_per_atom": 87, "magnetic_order": "none"}, "notes_on_the_results": {"notes": ["Within 1.5 eV of the Fermi level the density of states, per eV and atom and averaged over about 0.1 eV, is highest (0.54) at the lower end of that range. Within 1.5 eV of the Fermi level it is lowest (0.16) at −0.50 eV."]}, "run_times": {"this_property": ["Our DFT code, r²SCAN single point with density of states, 2 runs (30 atoms, 192 k-points, 900-point k-mesh for the density of states): 4.3 to 4.5 min each on 16 vCPUs (AMD EPYC).", "Of these, the runs added for the analysis of the shells (methods run: r²SCAN) used 73 vCPU-minutes.", "Of these, the runs added for the analysis of the Fermi level (methods run: r²SCAN) used 70 vCPU-minutes.", "A calculation may also rest on runs that weren't added for it."]}}